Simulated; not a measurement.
{"formula": "SrZn3Ga2", "space_group": "C2/m", "property": "relaxed structure and formation energy", "method": {"name": "r²SCAN", "program": "dft", "known_error": "On alloys and other crystals with few anions or none in our tests, it missed measured formation enthalpies by 0.05 eV per atom and volumes by 1.5% on average. Its competing phases and elements may have used any of our builds. Put on one zero, their energies agreed within 0.13 meV per atom in nine of ten, but about one magnetic run in fifty ended in another state."}, "notes": ["A learned potential took the relaxation's first steps, and DFT finished it. No distortion of lower symmetry was looked for, except any that an order of spins or orbitals brings, so the crystal may be unstable against one.", "The hull is built from a list of measured and predicted phases of these elements, in the same method. Most of those were relaxed by a learned potential and then loosely by DFT, which in a few left the potential's cell as it was.", "The states at the Fermi level are averaged over about 0.1 eV.", "A label such as Zn1 counts that element's sites, in the structure's order.", "The formation energy is relative to fcc Sr (ferromagnetic in r²SCAN, unlike the real metal; the moments lower that metal by about 8 meV per Sr atom), hcp Zn and α-Ga.", "Our list of phases has no other structure of this formula, so none was compared."], "values": {"formation_energy_eV_per_atom": -0.305, "energy_above_hull_meV_per_atom": 68, "cohesive_energy_eV_per_atom": 2.29, "band_gap_eV": 0.0, "states_at_fermi_level_per_eV_per_atom": 0.32, "unenhanced_sommerfeld_coefficient_mJ_per_K2_per_mol_of_atoms": 0.75, "density_g_per_cm3": 6.0, "volume_Å3_per_atom": 19.53, "magnetic_order": "none", "dimensions_of_bonding": 3, "is_polar": false, "nearest_neighbours_Å": {"Ga–Ga": 2.53, "Zn–Ga": 2.53, "Sr–Ga": 3.24}, "neighbours": {"Sr": "7 Ga at 3.24 to 3.37 Å and 8 Zn at 3.42 to 3.71 Å", "Zn1": "3 Ga (2 at 2.53 and 1 at 2.66 Å), 7 Zn at 2.61 to 3.05 Å and 2 Sr at 3.50 and 3.51 Å [1 more Ga at 3.38 Å]", "Zn2": "4 Ga (1 at 2.56, 1 at 2.58 and 2 at 2.73 Å), 5 Zn (1 at 2.65, 2 at 2.84 and 2 at 3.05 Å) and 3 Sr (2 at 3.42 and 1 at 3.57 Å) [distorted cuboctahedron]", "Zn3": "3 Ga (1 at 2.55 and 2 at 2.57 Å), 6 Zn at 2.65 to 3.04 Å and 3 Sr (2 at 3.57 and 1 at 3.71 Å) [1 more Ga at 3.51 Å]", "Ga1": "6 Zn at 2.56 to 2.73 Å and 3 Sr (2 at 3.24 and 1 at 3.36 Å)", "Ga2": "1 Ga at 2.53 Å, 4 Zn (2 at 2.53, 1 at 2.55 and 1 at 2.58 Å) and 4 Sr (2 at 3.26 and 2 at 3.37 Å)"}, "lowest_mixture_of_other_formulas": [{"formula": "SrZn2Ga2", "space_group": "I4/mmm", "share_of_atoms": 0.611, "formation_energy_eV_per_atom": -0.419, "structure_is_by_analogy": true}, {"formula": "Sr4Zn51", "space_group": "R-3", "share_of_atoms": 0.262, "formation_energy_eV_per_atom": -0.219, "structure_is_from": "the Materials Project"}, {"formula": "Sr2ZnGa7", "space_group": "P-4m2", "share_of_atoms": 0.127, "formation_energy_eV_per_atom": -0.468, "structure_is_from": "Alexandria"}], "energy_above_that_mixture_meV_per_atom": 68}, "structure": {"cell": {"a": 15.846, "b": 4.178, "c": 7.746, "beta": 113.9}, "sites": [["Sr", "4i", 0.1523, 0, 0.0748], ["Zn", "4i", 0.0322, 0, 0.3691], ["Zn", "4i", 0.3163, 0, 0.5539], ["Zn", "4i", 0.4072, 0, 0.3317], ["Ga", "4i", 0.1889, 0, 0.6768], ["Ga", "4i", 0.4788, 0, 0.8242]], "relaxed_in": "r²SCAN", "before_relaxation": {"source": "a calculated one from the Alexandria database", "space_group": "C2/m", "cell": {"a": 15.963, "b": 4.215, "c": 7.887, "beta": 113.89}, "sites": [["Sr", "4i", 0.152, 0, 0.0735], ["Zn", "4i", 0.0342, 0, 0.3714], ["Zn", "4i", 0.3162, 0, 0.5536], ["Zn", "4i", 0.4066, 0, 0.3264], ["Ga", "4i", 0.1902, 0, 0.6851], ["Ga", "4i", 0.4785, 0, 0.8257]]}}, "notes_on_the_results": {"notes": ["No lower state came from starting with parallel spins."]}, "run_times": {"relaxation_and_ground_state": ["The learned potential PET-MAD, first guess at the structure, which DFT may not use (12 atoms): 11 s on 4 vCPUs (Intel Xeon).", "r²SCAN single point, 2 runs (12 atoms): 16 s (144 k-points, light settings) and 20 s (48 k-points, spin-polarised) on 4 vCPUs (AMD EPYC).", "r²SCAN single point, 3 runs (12 atoms): from 10 s (144 k-points, spin-polarised, light settings) to 14 s (432 k-points) on 16 vCPUs (AMD EPYC), summing to 35 s.", "r²SCAN relaxation, 2 runs (12 atoms, 6 steps): 19 s (200 k-points) and 26 s (432 k-points) on 16 vCPUs (AMD EPYC).", "r²SCAN single point with band energies (12 atoms, 200 k-points, bands at 282 k-points): 17 s on 16 vCPUs (AMD EPYC).", "Together these used 29 vCPU-minutes."]}}